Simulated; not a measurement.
{"formula": "Tl6PbBr8", "space_group": "R-3", "property": "band gap", "method": {"name": "HSE06, without phonons or spin–orbit coupling, but for the values that name the coupling", "program": "dft", "known_error": "In our tests on ten halides of Tl or Pb, HSE06 without spin–orbit coupling missed the measured gap by 0.3 eV on average, either way."}, "notes": ["HSE06's band edges were sought on its k-mesh, at points where the ground state's bands lie at or near their edges, and where its own levels pointed to a narrower gap. So a place that symmetry doesn't fix is usually taken from those bands, and is only rough.", "The change that spin–orbit coupling makes to the gap is from HSE06 made self-consistent with it.", "In our tests on five halides of Tl or Pb, HSE06's gap with the coupling was 0.4 to 1.0 eV narrower than the measured one.", "Coordinates of k are in the reciprocal axes of the conventional cell."], "values": {"band_gap_eV": 3.62, "gap_type": "indirect", "valence_top_at": "near k = (0.42, 0.16, 0.1)", "conduction_bottom_at": "near k = (0.6, −0.34, 0.78)", "least_direct_gap_eV": 3.65, "least_direct_gap_at": "near k = (0.57, −0.27, 0.78)", "band_gap_with_spin_orbit_eV": 3.17, "gap_type_with_spin_orbit": "direct, or nearly so", "least_direct_gap_with_spin_orbit_eV": 3.17}, "structure": {"cell": {"a": 9.736, "c": 19.26}, "sites": [["Tl", "18f", 0.0141, 0.401, 0.9226], ["Pb", "3a", 0, 0, 0], ["Br", "6c", 0, 0, 0.3332], ["Br", "18f", 0.0042, 0.2565, 0.0884]], "relaxed_in": "r²SCAN+rVV10", "starting_structure": "a calculated one from the Alexandria database"}, "ground_state": {"method": "r²SCAN+rVV10", "program": "dft", "energy_above_hull_meV_per_atom": 36, "band_gap_eV": 3.22, "band_gap_with_spin_orbit_eV": 2.76, "magnetic_order": "none"}, "notes_on_the_results": {"notes": ["At their nearest, the two edges' k-points lie 0.14 Å⁻¹ apart."]}, "run_times": {"this_property": ["HSE06 single point with band energies, 2 runs (15 atoms): 24 s (16 k-points, bands at 5 k-points) and 25 s (9 k-points, bands at 4 k-points) on 16 vCPUs (AMD EPYC).", "HSE06+SOC single point with band energies (15 atoms, 9 k-points, bands at 4 k-points): 2.5 min on 32 vCPUs (Intel Xeon).", "Together these used 93 vCPU-minutes."]}}